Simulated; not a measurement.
{"formula": "Bi3AuS5", "space_group": "C2/m", "property": "electric field gradients and quadrupole couplings", "method": {"name": "r²SCAN+rVV10", "program": "dft", "known_error": "These runs use's own PAW data, which differ from the ground state's."}, "notes": ["Spin–orbit coupling is left out, which can move the gradients at and beside Bi and Au. In our tests it moved some heavy elements' by next to nothing, and Bi's in Bi₂Se₃ by over half.", "The remaining notes are on the crystal's structure and ground state.", "Without spin–orbit coupling, the gap in r²SCAN+rVV10 of a compound of Pb, Bi or Po can be far wider than the real one, as it is in PbTe and Bi₂Te₃.", "With spin–orbit coupling a gap in r²SCAN+rVV10 is usually too narrow, so it needn't be nearer the real one than the gap without."], "caution": "Some of these results are doubtful; see the notes after them.", "values": {"sites": {"Bi1": {"Vzz_1e21_V_per_m2": -8.22, "asymmetry": 0.17, "Vzz_axis": "towards a neighbouring S", "isotope": "209Bi", "quadrupole_coupling_size_MHz": 83.9, "highest_NQR_line_MHz": 13.9}, "Bi2": {"Vzz_1e21_V_per_m2": -6.63, "asymmetry": 0.86, "Vzz_axis": "at 59° to its shortest bond (to S)", "isotope": "209Bi", "quadrupole_coupling_size_MHz": 67.7, "highest_NQR_line_MHz": 10.6}, "Bi3": {"Vzz_1e21_V_per_m2": -34.9, "asymmetry": 0.14, "Vzz_axis": "towards a neighbouring S", "isotope": "209Bi", "quadrupole_coupling_size_MHz": 356, "highest_NQR_line_MHz": 59.3}, "Au1": {"Vzz_1e21_V_per_m2": -35.7, "asymmetry": 0.13, "isotope": "197Au", "quadrupole_coupling_size_MHz": 472, "highest_NQR_line_MHz": 237}, "Au2": {"Vzz_1e21_V_per_m2": -43.6, "asymmetry": 0.01, "isotope": "197Au", "quadrupole_coupling_size_MHz": 577, "highest_NQR_line_MHz": 289}, "S1": {"Vzz_1e21_V_per_m2": -5.78, "asymmetry": 0.81, "isotope": "33S", "quadrupole_coupling_size_MHz": 9.7, "highest_NQR_line_MHz": 5.35}, "S2": {"Vzz_1e21_V_per_m2": -3.07, "asymmetry": 0.6, "isotope": "33S", "quadrupole_coupling_size_MHz": 5.16, "highest_NQR_line_MHz": 2.73}, "S3": {"Vzz_1e21_V_per_m2": -3.24, "asymmetry": 0.47, "isotope": "33S", "quadrupole_coupling_size_MHz": 5.43, "highest_NQR_line_MHz": 2.82}, "S4": {"Vzz_1e21_V_per_m2": 5.49, "asymmetry": 0.47, "isotope": "33S", "quadrupole_coupling_size_MHz": 9.21, "highest_NQR_line_MHz": 4.77}, "S5": {"Vzz_1e21_V_per_m2": 3.7, "asymmetry": 0.17, "isotope": "33S", "quadrupole_coupling_size_MHz": 6.2, "highest_NQR_line_MHz": 3.12}}}, "structure": {"cell": {"a": 13.878, "b": 4.046, "c": 16.172, "beta": 96.01}, "sites": [["Bi", "4i", 0.0475, 0, 0.2768], ["Bi", "4i", 0.2153, 0, 0.609], ["Bi", "4i", 0.2861, 0, 0.1059], ["Au", "2a", 0, 0, 0], ["Au", "2d", 0, 0.5, 0.5], ["S", "4i", 0.0641, 0, 0.8713], ["S", "4i", 0.1694, 0, 0.4323], ["S", "4i", 0.3252, 0, 0.758], ["S", "4i", 0.3374, 0, 0.9569], ["S", "4i", 0.4373, 0, 0.3597]], "relaxed_in": "r²SCAN+rVV10", "starting_structure": "a guess, made by putting other elements into another crystal's structure, and relaxing or resizing it with learned potentials"}, "ground_state": {"method": "r²SCAN+rVV10", "program": "dft", "energy_above_hull_meV_per_atom": 45, "magnetic_order": "none"}, "notes_on_the_results": {"notes": ["The gradients are for atoms at rest. Vzz is the tensor's principal value of largest size. A coupling is the size of eQVzz/h, for the isotope's tabulated quadrupole moment Q (Stone, IAEA, INDC(NDS)-0833, 2021, and for Bi arXiv:2503.19488). A site's number counts its element's sites in the structure's order.", "By Löwdin's projections in the DFT code, Bi1's p orbital along the axis of Vzz holds 0.72 electrons, and the two across it 0.72 each on average; Bi2's p orbital along the axis of Vzz holds 0.75 electrons, and the two across it 0.72 each on average; Bi3's p orbital along the axis of Vzz holds 0.82 electrons, and the two across it 0.72 each on average. These counts move charge from anions to cations, so they compare only between sites with like neighbours, and to about 0.03 electron. In our tests an imbalance of under 0.2 electron followed the gradient poorly.", "The gradient at Au1 and Au2 is less sure than the known error says. Those of linear gold(I) were 11 to 38% too small, and those of square-planar gold(III) up to 1.9 mm/s off, most of all where the measured one is near zero.", "Where the asymmetry is near 1, Vzz's sign and axis say little."]}, "run_times": {"this_property": ["r²SCAN+rVV10 single point with electric field gradients (18 atoms, 90 k-points): 39 s on 4 vCPUs (Intel Xeon).", "r²SCAN+rVV10 single point (18 atoms, 90 k-points): 19 s on 16 vCPUs (AMD EPYC).", "Together these used 7.7 vCPU-minutes."]}}